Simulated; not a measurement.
{"film": "amorphous InGaZnO₄ of low density (5.24 g/cm³)", "defect": "one added H", "method": "Plane-wave PAW DFT in VASP 6.6.1, with the potentials In_d, Ga_d_GW, Zn, O and H, at 450 eV, in a periodic amorphous cell of about 72 metal atoms, made self-consistent at the one k-point (¼, ¼, ¼). Each run begins with a rough one in PBEsol, which in a charged cell gives a BRMIX warning, as it starts from neutral atoms. Every run is a single point at a structure that r²SCAN relaxed in our DFT code, in a cell that a learned potential had quenched. A defect's structure is a minimum from a search about one site. It needn't be the lowest there, nor its charge the stable one. The cell has one defect for about 100 O, and a uniform background cancels any charge. Its O are matched to the perfect film's by the least movement, which also names any vacant site, and a distance from the defect is from the nearest of that site and its H. The O K edge is the absorption of X-rays by one O's 1s electron, in the dipole approximation, as the mean of three polarisations. The cell is made self-consistent, without spin, with a whole 1s electron or half of one taken from that O and from the cell, in the meta-GGA r²SCAN or LAK. With that density held, the empty levels are found at four special k-points. A line's energy is its level, plus the cost in total energy of the whole hole in the same functional, plus one constant for each method, which puts crystalline ZnO's highest peak at 537.6 eV, the median of seven published spectra, which span 1.1 eV. Lines are Gaussians, 1 eV wide at half height, and there are no vibrations or excitations of a second electron. Everything is for 528 to 548 eV. The edge is where the cross-section first reaches 0.25 Mb, the mean energy is weighted by it, and a peak is a maximum that stands out by 3% of the highest. An initial-state shift is the depth of r²SCAN's 1s level with no hole, less the mean in the perfect cell. For that, the levels of the half of the atoms that lie furthest from the defect are aligned with the perfect cell's. The O is the hydroxyl's, or at a vacancy the one within 4 Å whose level the vacancy changes most, up or down. It's compared with the O at the same site of the perfect film. A film's spectrum would be the mean over all its O. The initial-state shifts aren't corrected for the charged defect's periodic images or background. In, Ga and Zn count as bonded to O within 2.65, 2.35 and 2.5 Å, and to H within 2.45, 2.2 and 2.25, and H to O within 1.3.", "film's_making": "The film is modelled by 8 cubic, periodic and stoichiometric cells of 168 atoms, with no surface and no hydrogen of their own. A learned potential cooled each from a melt, at 10 K/ps from 1,900 to 700 K, in a swollen box that it then released, which left it less dense, with wider voids. r²SCAN relaxed the cells to zero pressure, though a cube keeps a shear stress of about 1 GPa, and aged them: it put a vacancy (neutral, and +2) or a proton at each O, or a hydride beside each metal atom, relaxed, undid that and relaxed again, and kept any form that was over 0.04 eV lower with no O–O or metal–metal bond. A wider search can still find lower ones. A sputtered or ALD film isn't made so, and its structure may differ.", "known_errors": "At three sites in r²SCAN with a whole hole, a 3×3×3 mesh in place of the four k-points changed the cross-section by 1% on average, and moved the edge and peaks by at most 0.1 eV, though a faint peak can come or go. No larger cell was tried, and no second code has repeated a spectrum.", "lab_check": "Six measured peaks of crystalline β-Ga₂O₃, In₂O₃ and Mg(OH)₂ were compared with our nearest ones. On the scale that we had fixed beforehand, from the highest peaks of ZnO and MgO, r²SCAN's with a whole hole were 1.0 eV off on average, or 30% of the peaks' spacing, which misses our bar of 15%. That matched different peaks of MgO, so after seeing the spectra we set the scale here on ZnO alone. On it the miss is 0.5 eV (15%) with a whole hole in either functional, which is no fresh test. Half a hole does as well on the oxides, but gives no separate first peak in the hydroxide. The heights weren't checked, and we found no measured spectrum of a film like these or of a defect.", "series": "O K edges: added H atoms in amorphous InGaZnO₄ of low density (5.24 g/cm³)", "cell": {"name": "cell 2, site 117", "atoms_with_no_defect": "In24 Ga24 Zn24 O96", "side_Å": 13.11, "film's_density_g/cm³": 5.24}, "charge": "+1", "hydrogen_is": "a hydroxyl", "atoms_within_4_Å_of_the_defect_or_described_below,_by_their_numbers_in_this_cell,_xyz_in_Å": "H 168: 0.00 0.00 0.00; O 129: 0.48 -0.78 -0.30; O 102: -1.27 1.64 0.61; O 109: 1.68 1.59 -0.21; Ga 34: 0.45 2.12 1.09; Ga 39: -1.00 -1.72 -1.45; Ga 27: 2.46 -0.13 -0.55; Ga 28: -2.47 0.26 0.88; O 105: -2.44 -1.07 -0.35; Zn 54: 0.59 -2.61 0.84; O 106: 0.58 1.12 2.61; O 137: -0.40 -0.80 -2.97; O 124: -0.36 -3.27 -0.67; O 117: 1.69 -1.93 2.29; O 132: -2.21 -0.25 2.65; Ga 37: 1.09 0.14 -3.30; O 74: 2.95 -1.90 -0.20; O 149: 2.70 -0.09 -2.37; Ga 33: 1.72 2.85 -1.67; Ga 40: -0.98 0.74 3.61; In 7: 1.83 -0.26 3.49", "O": "atom 129", "is": "a hydroxyl's O", "neighbours_(and_how_many_O_each_metal_has)": "Ga at 2.09 Å (5 O), Ga at 2.10 Å (5 O), Zn at 2.15 Å (4 O); H at 0.968 Å", "from_the_defect_Å": 0.97, "in_the_perfect_film": "Ga at 1.87 Å (4 O), Ga at 1.94 Å (5 O), Zn at 1.99 Å (4 O)", "moved_from_there_Å": 0.13, "initial-state_shift_in_r²SCAN_eV": 1.03, "of_which_the_change_from_the_perfect_film_eV": 1.65, "absorption_in_the_perfect_film": {"cross-section_in_Mb_at_every_0.5_eV_from_528_eV": {"r²SCAN, whole hole": "0.00 0.00 0.00 0.00 0.00 0.02 0.06 0.14 0.27 0.45 0.63 0.81 0.92 0.89 0.77 0.70 0.72 0.77 0.74 0.67 0.61 0.56 0.54 0.60 0.73 0.83 0.89 0.85 0.66 0.56 0.45 0.38 0.38 0.40 0.41 0.41 0.39 0.34 0.30 0.29 0.31", "r²SCAN, half a hole": "0.00 0.00 0.00 0.00 0.02 0.05 0.09 0.17 0.27 0.40 0.57 0.74 0.83 0.81 0.77 0.78 0.85 0.89 0.89 0.83 0.73 0.62 0.58 0.64 0.74 0.90 1.10 1.10 1.02 0.84 0.60 0.50 0.49 0.50 0.51 0.50 0.45 0.40 0.37 0.37 0.37", "LAK, whole hole": "0.00 0.00 0.00 0.00 0.01 0.03 0.07 0.17 0.30 0.49 0.69 0.84 0.85 0.76 0.71 0.70 0.73 0.75 0.71 0.65 0.58 0.53 0.52 0.58 0.71 0.79 0.84 0.80 0.64 0.56 0.46 0.39 0.37 0.38 0.39 0.40 0.38 0.34 0.30 0.29 0.30"}, "peaks_in_eV_(and_Mb)": {"r²SCAN, whole hole": "534.1 (0.93), 536.6 (0.77), 541.1 (0.90), 545.3 (0.41)", "r²SCAN, half a hole": "534.1 (0.83), 536.8 (0.89), 541.2 (1.13)", "LAK, whole hole": "533.7 (0.86), 536.4 (0.76), 541.1 (0.84), 545.4 (0.40)"}, "edge_eV": {"r²SCAN, whole hole": 531.93, "r²SCAN, half a hole": 531.92, "LAK, whole hole": 531.83}, "mean_energy_eV": {"r²SCAN, whole hole": 538.9, "r²SCAN, half a hole": 539.3, "LAK, whole hole": 538.86}}, "absorption_with_the_defect": {"cross-section_in_Mb_at_every_0.5_eV_from_528_eV": {"r²SCAN, whole hole": "0.00 0.00 0.00 0.00 0.00 0.00 0.00 0.00 0.00 0.01 0.05 0.16 0.36 0.71 1.12 1.46 1.61 1.32 0.98 0.77 0.64 0.67 0.70 0.67 0.64 0.63 0.64 0.69 0.73 0.76 0.73 0.66 0.54 0.47 0.41 0.38 0.38 0.38 0.37 0.37 0.35", "r²SCAN, half a hole": "0.00 0.00 0.00 0.00 0.00 0.00 0.00 0.00 0.01 0.03 0.06 0.14 0.25 0.41 0.61 0.88 1.11 1.17 1.19 1.10 0.96 0.92 0.86 0.81 0.80 0.76 0.77 0.83 0.91 1.00 1.03 0.90 0.77 0.64 0.51 0.46 0.46 0.48 0.48 0.47 0.42", "LAK, whole hole": "0.00 0.00 0.00 0.00 0.00 0.00 0.00 0.00 0.00 0.02 0.07 0.18 0.39 0.75 1.16 1.48 1.58 1.21 0.87 0.74 0.65 0.66 0.69 0.67 0.64 0.60 0.59 0.64 0.70 0.73 0.70 0.64 0.55 0.47 0.43 0.39 0.38 0.37 0.36 0.36 0.35"}, "peaks_in_eV_(and_Mb)": {"r²SCAN, whole hole": "535.9 (1.62), 539.0 (0.70), 542.4 (0.76)", "r²SCAN, half a hole": "537.0 (1.19), 542.8 (1.04)", "LAK, whole hole": "535.8 (1.60), 542.5 (0.73)"}, "edge_eV": {"r²SCAN, whole hole": 533.77, "r²SCAN, half a hole": 534.0, "LAK, whole hole": 533.7}, "mean_energy_eV": {"r²SCAN, whole hole": 539.55, "r²SCAN, half a hole": 540.31, "LAK, whole hole": 539.52}}, "change_from_the_perfect_film_eV": {"edge": {"r²SCAN, whole hole": 1.83, "r²SCAN, half a hole": 2.08, "LAK, whole hole": 1.87}, "mean energy": {"r²SCAN, whole hole": 0.65, "r²SCAN, half a hole": 1.02, "LAK, whole hole": 0.66}}, "run_times": ["r²SCAN ground state, with core levels and field gradients, in VASP, 2 runs (168 to 169 atoms): 844 to 1,088 s each on 16 vCPUs (AMD EPYC, Intel Xeon).", "r²SCAN single point with a core hole, and its absorption at that density, in VASP, 2 runs (168 to 169 atoms): 2,145 to 2,331 s each on 16 vCPUs (AMD EPYC).", "r²SCAN single point with half a core hole, and its absorption at that density, in VASP, 2 runs (168 to 169 atoms): 2,681 to 2,724 s each on 16 vCPUs (AMD EPYC).", "LAK single point with a core hole, and its absorption at that density, in VASP, 2 runs (168 to 169 atoms): 1,984 to 2,706 s each on 16 vCPUs (AMD EPYC, Intel Xeon).", "LAK ground state, with core levels and field gradients, in VASP, 2 runs (168 to 169 atoms): 921 to 924 s each on 16 vCPUs (AMD EPYC)."]}